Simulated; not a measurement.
{"formula": "Ta4NiGa", "space_group": "P4/mcc", "property": "relaxed structure and formation energy", "method": {"name": "r²SCAN", "program": "dft", "known_error": "On alloys and other crystals with few anions or none in our tests, it missed measured formation enthalpies by 0.05 eV per atom and volumes by 1.5% on average. Its competing phases and elements may have used any of our builds. Put on one zero, their energies agreed within 0.13 meV per atom in nine of ten, but about one magnetic run in fifty ended in another state."}, "notes": ["A learned potential took the relaxation's first steps, and DFT finished it. No distortion of lower symmetry was looked for, except any that an order of spins or orbitals brings, so the crystal may be unstable against one.", "The values with spin–orbit coupling rest on a further run, with no atom moved. All the others leave it out.", "The hull is built from a list of measured and predicted phases of these elements, in the same method. Most of those were relaxed by a learned potential and then loosely by DFT, which in a few left the potential's cell as it was.", "In our tests the cohesive energies of 22 transition metals missed by 0.4 eV per atom on average, and a compound carries its elements' errors in proportion.", "The states at the Fermi level are averaged over about 0.1 eV.", "The formation energy is relative to bcc Ta, ferromagnetic fcc Ni and α-Ga.", "Our list of phases has no other structure of this formula, so none was compared."], "values": {"formation_energy_eV_per_atom": -0.286, "energy_above_hull_meV_per_atom": 0, "cohesive_energy_eV_per_atom": 6.84, "band_gap_eV": 0.0, "states_at_fermi_level_per_eV_per_atom": 0.5, "unenhanced_sommerfeld_coefficient_mJ_per_K2_per_mol_of_atoms": 1.19, "density_g_per_cm3": 14.6, "volume_Å3_per_atom": 16.16, "magnetic_order": "none", "formation_energy_with_spin_orbit_eV_per_atom": -0.294, "band_gap_with_spin_orbit_eV": 0.0, "states_at_fermi_level_with_spin_orbit_per_eV_per_atom": 0.49, "dimensions_of_bonding": 3, "is_polar": false, "nearest_neighbours_Å": {"Ga–Ga": 2.47, "Ni–Ni": 2.47, "Ta–Ni": 2.6}, "neighbours": {"Ta": "2 Ni at 2.60 Å, 2 Ga at 2.74 Å and 11 Ta at 2.78 to 3.46 Å", "Ni": "2 Ni at 2.47 Å and 8 Ta at 2.60 Å", "Ga": "2 Ga at 2.47 Å (180° apart) and 8 Ta at 2.74 Å"}, "lowest_mixture_of_other_formulas": [{"formula": "Ta2Ga", "space_group": "I4/mcm", "share_of_atoms": 0.5, "formation_energy_eV_per_atom": -0.308, "structure_is_from": "OQMD"}, {"formula": "Ta2Ni", "space_group": "I4/mcm", "share_of_atoms": 0.5, "formation_energy_eV_per_atom": -0.253, "structure_is_from": "the Materials Project"}], "energy_above_that_mixture_meV_per_atom": -6}, "structure": {"cell": {"a": 6.265, "c": 4.939}, "sites": [["Ta", "8m", 0.1467, 0.3337, 0], ["Ni", "2a", 0, 0, 0.25], ["Ga", "2c", 0.5, 0.5, 0.25]], "relaxed_in": "r²SCAN", "before_relaxation": {"source": "a calculated one from the Alexandria database", "space_group": "P4/mcc", "cell": {"a": 6.311, "c": 4.967}, "sites": [["Ta", "8m", 0.1459, 0.3337, 0], ["Ni", "2a", 0, 0, 0.25], ["Ga", "2c", 0.5, 0.5, 0.25]]}}, "notes_on_the_results": {"notes": ["The relaxed crystal is itself among the listed phases, one from Alexandria.", "No lower state came from starting with parallel or opposed spins."]}, "run_times": {"relaxation_and_ground_state": ["The learned potential PET-OMat, first guess at the structure, which DFT may not use (12 atoms): 8 s on 4 vCPUs (Intel Xeon).", "r²SCAN single point, 13 runs: from 6 s (12 atoms, 160 k-points, light settings) to 42 s (24 atoms, 80 k-points, spin-polarised, light settings) on 4 vCPUs, summing to 3.7 min.", "r²SCAN relaxation (12 atoms, 180 k-points, 5 steps): 14 s on 4 vCPUs (Intel Xeon 6975P-C).", "r²SCAN single point with band energies (12 atoms, 250 k-points, bands at 138 k-points): 28 s on 4 vCPUs (Intel Xeon 6975P-C).", "r²SCAN single point with density of states (12 atoms, 108 k-points, 864-point k-mesh for the density of states): 18 s on 4 vCPUs (Intel Xeon Platinum 8488C).", "r²SCAN+SOC single point with density of states (12 atoms, 108 k-points, 864-point k-mesh for the density of states): 53 s on 4 vCPUs (AMD EPYC 9R45).", "Together these used 23 vCPU-minutes."]}}